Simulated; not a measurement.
{"formula": "Rh2CuSn", "space_group": "P4/mmm", "property": "orbital make-up of the electronic states", "method": {"name": "r²SCAN, with Löwdin's projections of the states", "program": "our DFT code", "known_error": "In our tests on 61 crystals, our DFT code and VASP agreed within 0.05 eV on a centre and 1 point on a share nine times in ten, but another choice of orbitals often changes a share by 10 to 60% of itself, and typically moves a centre by 0.1 eV, or by 0.3 for an early metal's d and 0.7 for a metal's p."}, "notes": ["Our DFT code projects the states on free atoms' orbitals, made orthogonal by Löwdin's method, and our own script averages over energy, so counts and shares are approximate.", "A shell's centre is the mean energy of the middle 80% of its filled states, over all its element's atoms, and its marks are the means around their 10% and 90% points. Its count includes its share of the bonds, so a formally empty shell has one too.", "Energies are from the Fermi level, and states are counted down to −12 eV, or −17 for Sn 5s and Sn 5p. A shell may have gaps between its marks, so its centre is a mean and needn't be a level. Weight in a distant band can pull a mark far out, and the centre too.", "Densities of states are of both spins, and are converged to about 5%, except beside narrow peaks and in dips. Those at the Fermi level are averaged over about 0.1 eV, so beside a steep edge they take in its tail.", "The rest of the states lies in shells that aren't named, such as most elements' outer s, or in no orbital, as between the atoms. Most metals' empty p shells aren't projected on, so their neighbours' counts and shares take in part of that weight.", "These states are calculated without spin–orbit coupling, which would split Sn 5p."], "structure": {"cell": {"a": 4.298, "c": 3.172}, "sites": [["Rh", "2e", 0, 0.5, 0.5], ["Cu", "1a", 0, 0, 0], ["Sn", "1c", 0.5, 0.5, 0]], "relaxed_in": "r²SCAN", "starting_structure": "a calculated one from the Open Quantum Materials Database"}, "values": {"filled_shells": {"Rh 4d": {"electrons_per_atom": 8.6, "centre_eV": -2.41, "lower_mark_eV": -4.7, "upper_mark_eV": -0.6}, "Cu 3d": {"electrons_per_atom": 9.7, "centre_eV": -2.25, "lower_mark_eV": -3.7, "upper_mark_eV": -1.0}, "Sn 5s": {"electrons_per_atom": 1.3, "centre_eV": -8.71, "lower_mark_eV": -10.3, "upper_mark_eV": -3.9}, "Sn 5p": {"electrons_per_atom": 2.6, "centre_eV": -4.48, "lower_mark_eV": -6.9, "upper_mark_eV": -1.9}}, "states_at_the_fermi_level_per_eV_per_atom": 0.49, "mean_states_per_eV_per_atom_in_ranges_from_the_fermi_level": {"−1.5 to 0 eV": 1.32, "−0.3 to 0 eV": 1.1, "0 to 0.3 eV": 0.29, "0 to 1.5 eV": 0.4}, "shares_at_the_fermi_level_percent": {"Rh 4d": 71, "Cu 3d": 18, "Sn 5p": 5, "Sn 5s": 1, "the rest": 5}, "states_at_the_fermi_level_per_eV_per_atom_of_its_element": {"Rh 4d": 0.7, "Cu 3d": 0.35, "Sn 5s": 0.022, "Sn 5p": 0.094}}, "ground_state": {"method": "r²SCAN", "program": "our DFT code", "energy_above_hull_meV_per_atom": 100, "magnetic_order": "none"}, "notes_on_the_results": {"notes": ["Within 1.5 eV of the Fermi level the density of states, per eV and atom and averaged over about 0.1 eV, is highest (3.16) at −1.45 eV. It stays above half of that from −2.12 to −1.23 eV, which reaches beyond those 1.5 eV. Within 1.5 eV of the Fermi level it is lowest (0.24) at +0.25 eV.", "The remaining notes are on the crystal's structure and ground state.", "The crystal lies 100 meV per atom above another structure of this formula, a measured one (COD 1525353) in space group Fm-3m."]}, "run_times": {"this_property": ["Our DFT code, r²SCAN single point with density of states (4 atoms, 704 k-points, 4,725-point k-mesh for the density of states): 34 s on 4 vCPUs (Intel Xeon)."]}}